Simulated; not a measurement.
{"material": "amorphous SiO₂/largely crystalline HfO₂ with an oxide layer of 75% Sn and 25% Nb", "family": "dipole layers between amorphous silica and largely crystalline hafnia", "design": {"dopant": "Sn", "codopant": "Nb", "share": 25}, "added_cations_1e14_per_cm2": {"Nb": 1.81, "Sn": 5.44}, "method": "Learned potentials made this structure. NEP89 quenched the two films, and PET-MAD relaxed them, and then, with every mass set to 25 u, melted the middle of the stack at 5000 K, held it at 3200 K for 4.5 ps, cooled it to 1400 K in 9 ps and then to 100 K, and relaxed it. r²SCAN at 500 eV (PAW, Γ point, dipole correction) then relaxed it for up to 12 steps, towards 0.12 eV/Å. Atoms tagged 0 stayed where the potentials put them, and those tagged 2 moved as one body. The undoped stacks' and crystalline oxides' values were calculated beforehand in the DFT code, with the same PAW files. A threshold shift is the vacuum step of a blank, which is the same stack with a layer of HfO₂, less this stack's.", "check_against_measurements": "This method missed its check: for six elements, differences between mean shifts were 0.32 V off, where 0.25 was allowed and predicting no change gives 0.44. That supports a large change's direction, and not its size. The other quantities are unchecked. No measured shift was compared for Nb. No measured shift was compared for Sn.", "limits": "There is no silicon channel, gate metal or fixed charge, and the layer was put at the interface by hand. The potentials have no explicit long-range electrostatics. PET-MAD's energies favour large dipoles more than r²SCAN's do, so it probably exaggerates differences between layers. The slab's free faces can set its gap. The melt's height is fixed by an assumed volume for each oxide, which the added thickness mostly repeats.", "note": "This is one small glass. Its step scatters from glass to glass by 0.6 to 1.2 V, depending on the layer, so only the mean of many is a prediction. A state's shares are as the DFT code divides it among the atoms, and another division would give other shares.", "zero_of_the_shifts": "The blank only adds HfO₂ to HfO₂, which should shift nothing, yet its vacuum step lies 0.26 ± 0.05 V from that of the stack with no layer, for an unknown cause. So the zero of these shifts is unsure by about that much, and those from the blank were mostly more negative than the measured ones. This layer's mean shift is negative from the blank and positive from the stack with no layer, so the calculation doesn't show which way it moves a threshold.", "threshold_shift_of_all_cells_V": {"mean": -0.129, "standard_error": 0.076, "cells": 112, "mean_from_the_stack_with_no_layer": 0.129}, "r2SCAN": {"vacuum_step_hafnia_less_silica_eV": -1.388, "slab_gap_eV": 2.211, "highest_filled_state_shares": {"O": 0.95, "Si": 0.0, "Hf": 0.05, "Sn": 0.0, "Nb": 0.0}, "lowest_empty_state_shares": {"O": 0.52, "Si": 0.01, "Hf": 0.05, "Sn": 0.41, "Nb": 0.0}, "threshold_shift_V": -0.437, "largest_force_left_eV_per_angstrom": 0.096, "dopants": {"Nb": {"effective_coordination_number": 4.65, "oxygen_bond_angstrom": 1.919, "share_of_its_oxygens_on_Si": 0.2, "share_of_its_oxygens_on_Hf": 0.5}, "Sn": {"effective_coordination_number": 4.53, "oxygen_bond_angstrom": 1.997, "share_of_its_oxygens_on_Si": 0.25, "share_of_its_oxygens_on_Hf": 0.62}}, "Si_O_Si_bridges": 43, "oxygens_on_one_Si": 10, "O_O_bonds": 0}, "structure_from_the_learned_potentials": {"cell_angstrom": [10.5, 10.5, 29.0], "elements": "O Si O O O O O O Si Si O O O Si O O O Si O O Si O O O Si Si O Si Si Si Si O O O O O O Si Si O Si O Si O O O O O Si Si O O O Si O O O Si O O Si O Si O O Si Si O O O O O Hf O O O Hf O O O O O O O O O Hf O Hf O O O O O O O Hf O O O O O Hf O Hf O O O Hf O Hf Hf Hf O O O Hf O Hf Hf O O O Hf Hf O Hf O Hf O O Hf O O O Hf O Hf Hf Hf O Hf O O O Sn O Sn O O Sn O O O O O O O Sn O O Nb Nb Sn O O O Sn O", "tags": "1100001100011111010100011011000110001000100101011100010010010101011010002121112222112222121221221112211112122222121211112112212221221111121221111111111111111111111111111", "positions_angstrom": [[10.361, 4.258, 11.707], [0.756, 1.134, 9.061], [7.84, 9.416, 5.48], [8.157, 5.403, 7.27], [1.144, 0.239, 5.727], [3.814, 4.537, 5.468], [6.525, 8.907, 10.152], [6.49, 0.94, 9.622], [5.002, 1.686, 6.003], [2.759, 5.348, 6.43], [5.724, 2.92, 5.257], [3.664, 1.121, 11.238], [4.218, 9.944, 9.371], [3.133, 10.277, 10.515], [7.725, 5.047, 11.265], [6.23, 7.065, 11.929], [7.448, 3.324, 8.778], [9.312, 5.3, 11.043], [1.737, 1.59, 7.849], [3.007, 9.038, 11.564], [8.158, 5.497, 5.642], [0.932, 2.723, 5.529], [3.029, 6.828, 5.849], [9.454, 5.139, 9.447], [9.685, 8.328, 11.612], [9.995, 9.21, 8.533], [9.874, 8.663, 10.038], [0.898, 3.087, 11.278], [6.322, 9.556, 6.046], [4.019, 7.942, 6.464], [8.679, 4.283, 8.32], [5.452, 5.714, 9.784], [9.757, 6.709, 11.689], [1.177, 5.092, 6.329], [6.14, 9.698, 7.664], [0.122, 8.522, 5.484], [1.015, 2.104, 12.556], [4.744, 5.787, 8.326], [5.435, 4.437, 5.711], [9.903, 0.354, 8.582], [6.196, 5.612, 11.25], [5.652, 0.36, 5.386], [0.051, 3.935, 6.107], [5.404, 4.616, 12.244], [9.838, 3.474, 7.502], [4.972, 3.005, 10.062], [8.956, 8.503, 7.52], [1.657, 0.125, 9.966], [9.168, 8.018, 16.642], [6.088, 2.376, 8.982], [4.578, 7.365, 7.901], [5.369, 8.294, 5.632], [9.338, 4.465, 5.153], [6.667, 8.604, 11.736], [8.583, 6.984, 5.242], [2.973, 9.179, 6.374], [0.241, 2.335, 10.006], [1.333, 9.26, 6.331], [5.412, 1.902, 7.548], [2.418, 3.508, 10.795], [9.041, 8.372, 5.898], [5.754, 9.533, 12.666], [1.845, 1.586, 6.229], [8.232, 8.819, 12.128], [5.596, 4.886, 7.273], [3.795, 2.735, 11.225], [5.839, 10.003, 9.201], [3.397, 1.702, 5.82], [0.246, 9.018, 12.624], [3.217, 5.222, 8.013], [0.969, 8.95, 7.888], [6.674, 5.241, 5.012], [6.476, 7.786, 23.561], [9.691, 7.326, 18.05], [10.432, 6.048, 23.934], [9.316, 4.042, 18.115], [7.789, 6.384, 18.764], [9.448, 2.518, 20.265], [2.374, 9.544, 23.982], [5.179, 9.535, 23.931], [2.692, 4.288, 22.158], [10.473, 4.299, 21.971], [4.338, 9.59, 20.372], [3.982, 5.991, 20.25], [2.374, 6.038, 23.976], [7.948, 0.789, 22.17], [6.474, 0.787, 23.558], [7.62, 9.54, 23.988], [7.758, 2.666, 18.623], [10.479, 0.791, 21.974], [9.407, 9.516, 20.193], [10.424, 2.551, 23.925], [2.698, 0.789, 22.166], [0.354, 1.385, 15.186], [5.229, 7.781, 21.973], [7.951, 7.794, 22.177], [0.315, 2.911, 16.941], [1.263, 4.241, 18.304], [0.599, 1.429, 18.254], [5.222, 4.285, 21.965], [2.368, 2.543, 23.976], [3.981, 2.557, 20.342], [5.088, 7.78, 19.837], [1.447, 9.572, 19.996], [2.599, 5.739, 18.587], [10.481, 7.805, 21.982], [1.233, 6.067, 20.067], [7.945, 4.295, 22.165], [3.812, 6.038, 22.448], [7.615, 2.54, 23.976], [9.063, 6.044, 22.461], [1.224, 4.292, 23.554], [10.35, 4.448, 19.82], [5.228, 0.782, 21.97], [5.693, 7.162, 15.389], [5.177, 6.031, 23.926], [5.308, 4.12, 19.753], [6.989, 7.892, 19.758], [0.366, 7.929, 19.779], [5.345, 0.255, 14.141], [5.173, 2.539, 23.924], [4.844, 1.979, 15.113], [6.068, 3.204, 17.703], [1.23, 7.794, 23.564], [1.225, 0.792, 23.559], [2.097, 8.245, 14.984], [3.814, 9.539, 22.453], [7.62, 6.036, 23.986], [9.058, 2.544, 22.451], [6.471, 2.373, 20.177], [10.43, 9.552, 23.945], [3.809, 2.539, 22.447], [5.659, 6.187, 18.437], [3.881, 4.205, 18.207], [7.282, 4.59, 19.552], [6.226, 9.704, 17.098], [7.341, 4.287, 14.257], [6.47, 4.288, 23.553], [0.169, 0.533, 19.935], [9.067, 9.544, 22.465], [2.699, 7.791, 22.17], [5.072, 0.923, 19.757], [3.757, 2.959, 12.914], [9.233, 6.112, 20.283], [6.785, 0.506, 18.469], [2.074, 9.166, 13.281], [7.435, 5.534, 16.832], [4.226, 2.703, 16.885], [4.85, 4.348, 15.425], [4.155, 1.04, 17.953], [2.148, 2.065, 14.146], [1.963, 7.717, 18.172], [2.329, 2.844, 15.976], [6.323, 1.86, 13.165], [3.067, 0.302, 13.873], [7.15, 0.03, 15.324], [9.308, 7.05, 15.351], [9.889, 9.426, 16.336], [9.104, 0.547, 15.589], [4.64, 9.66, 15.713], [3.527, 6.375, 16.782], [5.697, 3.466, 13.79], [5.439, 5.837, 16.469], [8.716, 5.168, 15.382], [10.29, 4.112, 15.375], [8.804, 1.963, 16.89], [4.735, 8.645, 17.982], [3.216, 8.36, 16.626], [7.615, 8.283, 17.097]]}, "structure_after_r2SCAN": {"cell_angstrom": [10.5, 10.5, 29.0], "elements": "O Si O O O O O O Si Si O O O Si O O O Si O O Si O O O Si Si O Si Si Si Si O O O O O O Si Si O Si O Si O O O O O Si Si O O O Si O O O Si O O Si O Si O O Si Si O O O O O Hf O O O Hf O O O O O O O O O Hf O Hf O O O O O O O Hf O O O O O Hf O Hf O O O Hf O Hf Hf Hf O O O Hf O Hf Hf O O O Hf Hf O Hf O Hf O O Hf O O O Hf O Hf Hf Hf O Hf O O O Sn O Sn O O Sn O O O O O O O Sn O O Nb Nb Sn O O O Sn O", "tags": "1100001100011111010100011011000110001000100101011100010010010101011010002121112222112222121221221112211112122222121211112112212221221111121221111111111111111111111111111", "positions_angstrom": [[10.416, 4.297, 11.67], [0.75, 1.14, 9.052], [7.84, 9.416, 5.48], [8.157, 5.403, 7.27], [1.144, 0.239, 5.727], [3.814, 4.537, 5.468], [6.604, 8.88, 10.069], [6.492, 0.935, 9.623], [5.002, 1.686, 6.003], [2.759, 5.348, 6.43], [5.724, 2.92, 5.257], [3.681, 1.124, 11.182], [4.238, 9.919, 9.357], [3.138, 10.276, 10.476], [7.756, 5.02, 11.223], [6.318, 7.07, 11.888], [7.448, 3.324, 8.778], [9.338, 5.315, 11.018], [1.737, 1.59, 7.849], [3.003, 9.031, 11.511], [8.158, 5.497, 5.642], [0.932, 2.723, 5.529], [3.029, 6.828, 5.849], [9.471, 5.156, 9.423], [9.7, 8.348, 11.606], [9.995, 9.21, 8.533], [9.893, 8.657, 10.031], [0.928, 3.117, 11.208], [6.322, 9.556, 6.046], [4.019, 7.942, 6.464], [8.679, 4.283, 8.32], [5.473, 5.721, 9.767], [9.734, 6.726, 11.685], [1.177, 5.092, 6.329], [6.14, 9.698, 7.664], [0.122, 8.522, 5.484], [1.069, 2.108, 12.455], [4.744, 5.787, 8.326], [5.435, 4.437, 5.711], [9.903, 0.354, 8.582], [6.245, 5.625, 11.208], [5.652, 0.36, 5.386], [0.051, 3.935, 6.107], [5.426, 4.665, 12.206], [9.838, 3.474, 7.502], [4.994, 3.024, 10.03], [8.956, 8.503, 7.52], [1.655, 0.138, 9.954], [9.31, 8.084, 16.37], [6.1, 2.368, 8.971], [4.578, 7.365, 7.901], [5.369, 8.294, 5.632], [9.338, 4.465, 5.153], [6.721, 8.606, 11.656], [8.583, 6.984, 5.242], [2.973, 9.179, 6.374], [0.235, 2.369, 9.958], [1.333, 9.26, 6.331], [5.412, 1.902, 7.548], [2.447, 3.528, 10.724], [9.041, 8.372, 5.898], [5.739, 9.538, 12.493], [1.845, 1.586, 6.229], [8.256, 8.875, 12.11], [5.596, 4.886, 7.273], [3.81, 2.736, 11.161], [5.856, 9.997, 9.194], [3.397, 1.702, 5.82], [0.266, 9.048, 12.603], [3.217, 5.222, 8.013], [0.969, 8.95, 7.888], [6.674, 5.241, 5.012], [6.705, 7.854, 23.331], [9.871, 7.421, 17.778], [10.661, 6.116, 23.705], [9.535, 4.131, 17.908], [8.004, 6.448, 18.528], [9.663, 2.582, 20.036], [2.603, 9.612, 23.752], [5.408, 9.603, 23.701], [2.922, 4.357, 21.928], [10.702, 4.368, 21.741], [4.586, 9.659, 20.141], [4.187, 6.057, 20.016], [2.604, 6.106, 23.746], [8.178, 0.858, 21.94], [6.704, 0.855, 23.328], [7.85, 9.608, 23.758], [7.98, 2.743, 18.432], [10.708, 0.859, 21.744], [9.607, 9.571, 19.949], [10.654, 2.619, 23.695], [2.927, 0.857, 21.937], [0.488, 1.467, 15.019], [5.458, 7.849, 21.743], [8.18, 7.862, 21.947], [0.499, 2.989, 16.746], [1.486, 4.248, 18.142], [0.652, 1.422, 17.957], [5.451, 4.354, 21.735], [2.598, 2.611, 23.747], [4.218, 2.611, 20.094], [5.319, 7.839, 19.624], [1.64, 9.645, 19.755], [2.796, 5.785, 18.387], [10.71, 7.873, 21.752], [1.432, 6.133, 19.849], [8.174, 4.363, 21.935], [4.042, 6.106, 22.218], [7.845, 2.608, 23.746], [9.292, 6.112, 22.231], [1.454, 4.36, 23.325], [10.562, 4.523, 19.612], [5.457, 0.85, 21.74], [5.898, 7.115, 15.112], [5.407, 6.099, 23.697], [5.535, 4.194, 19.533], [7.213, 7.965, 19.52], [0.565, 7.996, 19.545], [5.428, 0.29, 13.948], [5.403, 2.607, 23.694], [5.079, 2.005, 14.982], [6.248, 3.279, 17.552], [1.46, 7.862, 23.335], [1.454, 0.861, 23.329], [2.224, 8.243, 14.889], [4.043, 9.607, 22.223], [7.85, 6.105, 23.756], [9.287, 2.612, 22.221], [6.72, 2.453, 19.999], [10.66, 9.62, 23.716], [4.038, 2.608, 22.217], [5.893, 6.225, 18.236], [4.073, 4.265, 18.0], [7.519, 4.658, 19.347], [6.409, 9.798, 16.898], [7.535, 4.226, 14.085], [6.7, 4.356, 23.323], [0.346, 0.586, 19.699], [9.296, 9.612, 22.235], [2.928, 7.86, 21.94], [5.344, 0.992, 19.562], [3.821, 2.971, 12.838], [9.451, 6.206, 20.041], [7.054, 0.58, 18.262], [2.106, 9.199, 13.23], [7.65, 5.568, 16.608], [4.42, 2.748, 16.72], [4.998, 4.357, 15.263], [4.45, 1.039, 17.718], [2.241, 2.109, 14.008], [2.152, 7.77, 17.981], [2.516, 2.865, 15.831], [6.388, 1.868, 12.919], [3.131, 0.331, 13.799], [7.273, 0.1, 15.108], [9.438, 7.1, 15.087], [10.007, 9.499, 16.027], [9.22, 0.654, 15.38], [4.806, 9.65, 15.512], [3.743, 6.444, 16.599], [5.856, 3.465, 13.654], [5.635, 5.862, 16.262], [8.908, 5.2, 15.143], [10.545, 4.236, 15.176], [8.915, 2.14, 16.592], [4.958, 8.685, 17.771], [3.4, 8.421, 16.47], [7.764, 8.35, 16.84]]}, "run_times": ["melt and quench of 2 cells with the learned potential PET-MAD, 64 runs (169 atoms): 3,264 to 5,570 s each on 4 vCPUs (AMD EPYC, Intel Xeon).", "r²SCAN relaxation, 126 runs (169 atoms): 157 to 1,310 s each on 16 vCPUs (AMD EPYC, Intel Xeon).", "HSE06 single point, 3 runs (169 atoms): 434 to 859 s each on 16 vCPUs (AMD EPYC, Intel Xeon)."]}